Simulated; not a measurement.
{"formula": "Tl2HgF8", "space_group": "C2/m", "property": "effective masses", "method": {"name": "r²SCAN without spin–orbit coupling or phonons, as the bare bands' conductivity masses, averaged over each edge's carriers at 300 K", "program": "The DFT code and BoltzTraP2 26.3.1"}, "notes": ["A carrier's mass is the harmonic mean over directions.", "The distance to the next band is the least at one k-point, among the states within 0.1 eV of the edge.", "Spin–orbit coupling on its heavy atoms can change the masses markedly.", "Coordinates of k are in the reciprocal axes of the conventional cell.", "The remaining notes are on the crystal's structure and ground state.", "The gap of a halide in r²SCAN is typically 25 to 35% too narrow, by our tests.", "With spin–orbit coupling a gap in r²SCAN is usually too narrow, so it needn't be nearer the real one than the gap without."], "caution": "Some of these results are doubtful; see the notes after them.", "values": {"electron_mass_mₑ": 0.4, "electron_masses_by_direction_mₑ": {"at 2° from [10−1]": 0.34, "along b": 0.41, "at 25° from the normal to the ab plane": 0.48}, "electron_density_of_states_mass_mₑ": 0.4, "effective_density_of_conduction_states_at_300_K_per_cm3": 6.4e+18, "conduction_bottom_at": "Γ", "distance_to_the_next_conduction_band_eV": 3.3, "hole_mass_mₑ": 2.9, "hole_masses_by_direction_mₑ": {"at 3° from the normal to the bc plane": 1.7, "along b": 3.0, "at 3° from c": 8.6}, "hole_density_of_states_mass_mₑ": 4.6, "effective_density_of_valence_states_at_300_K_per_cm3": 2.5e+20, "valence_top_at": "near k = (0.13, 0, 0.24)", "distance_to_the_next_valence_band_eV": 0.64}, "structure": {"cell": {"a": 9.337, "b": 6.928, "c": 5.386, "beta": 100.32}, "sites": [["Tl", "4i", 0.3197, 0, 0.5537], ["Hg", "2a", 0, 0, 0], ["F", "4i", 0.1951, 0, 0.8506], ["F", "4i", 0.4453, 0, 0.2538], ["F", "8j", 0.1417, 0.1907, 0.3325]], "relaxed_in": "r²SCAN", "starting_structure": "a calculated one from the Alexandria database"}, "ground_state": {"method": "r²SCAN", "program": "dft", "energy_above_hull_meV_per_atom": 35, "magnetic_order": "none"}, "notes_on_the_results": {"notes": ["The gap of these bands, 1.49 eV, is well under HSE06's with spin–orbit coupling, 2.57, so their edges may be other states than the real ones, or have other shapes."], "on_the_method": {"known_error": "These bands' gap is far from HSE06's, which our tests don't cover, and a light band's mass can then be off by a factor of two or more."}}, "run_times": {"this_property": ["r²SCAN single point with band energies, 2 runs (11 atoms, 60 k-points): 6 s (bands at 1 k-point) and 24 s (bands at 97 k-points) on 4 vCPUs (Intel Xeon).", "r²SCAN single point with band energies, 4 runs (11 atoms, 60 k-points): from 5 s to 15 s (both of those: bands at 320 k-points) on 16 vCPUs, summing to 43 s.", "BoltzTraP2, band interpolation and Boltzmann transport (11 atoms, 2 bands, 592 irreducible k-points): 9 s on 4 vCPUs (Intel Xeon).", "Together these used 14 vCPU-minutes."]}}